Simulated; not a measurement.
{"formula": "Ti2FeRhSb2", "space_group": "R3m", "property": "altermagnetism and spin splitting", "method": {"name": "r²SCAN", "program": "dft", "known_error": "Its classing of a given order agreed with a second analysis for all 137 antiferromagnets in our tests, so it is as sure as the calculated order and structure."}, "notes": ["The values leave out spin–orbit coupling.", "The remaining notes are on the crystal's structure and ground state.", "r²SCAN puts the magnetic metals Cr, Fe and Co too low in energy beside many of their compounds, so one that has been made can seem unstable, most of all where that element is among its competing phases.", "r²SCAN can give a metal moments that are too large, or that the real one lacks, and can choose the wrong order."], "values": {"is_altermagnet": false, "largest_spin_moment_within_a_sphere_μB": 1.93}, "structure": {"cell": {"a": 4.254, "c": 21.157}, "sites": [["Ti", "3a", 0, 0, 0], ["Ti", "3a", 0, 0, 0.4957], ["Fe", "3a", 0, 0, 0.1232], ["Rh", "3a", 0, 0, 0.6246], ["Sb", "3a", 0, 0, 0.2437], ["Sb", "3a", 0, 0, 0.7498]], "relaxed_in": "r²SCAN", "starting_structure": "a calculated one, made by putting other elements into a structure from the Materials Project or the Crystallography Open Database and relaxing it with the learned potential PET-OMat"}, "ground_state": {"method": "r²SCAN", "program": "dft", "energy_above_hull_meV_per_atom": 21, "magnetic_order": "antiferromagnetic"}, "notes_on_the_results": {"notes": ["In the calculated order, spins are parallel out to 7.37 Å, and opposed in all of the Fe–Fe pairs at 7.47 Å and in none at 8.51 Å. The real crystal's pattern can be another.", "It isn't an altermagnet, since a translation takes one spin's atoms to the other's, which makes the two spins' bands the same at every k-point. None of the orders that were searched is one."]}}